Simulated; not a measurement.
{"material": "amorphous SiO₂/largely crystalline HfO₂ with an oxide layer of 75% Po and 25% Lu", "family": "dipole layers between amorphous silica and largely crystalline hafnia", "design": {"dopant": "Lu", "codopant": "Po", "share": 75}, "added_cations_1e14_per_cm2": {"Lu": 1.81, "Po": 5.44}, "method": "Learned potentials made this structure. NEP89 quenched the two films, and PET-MAD relaxed them, and then, with every mass set to 25 u, melted the middle of the stack at 5000 K, held it at 3200 K for 4.5 ps, cooled it to 1400 K in 9 ps and then to 100 K, and relaxed it. r²SCAN at 500 eV (PAW, Γ point, dipole correction) then relaxed it for up to 12 steps, towards 0.12 eV/Å. Atoms tagged 0 stayed where the potentials put them, and those tagged 2 moved as one body. The undoped stacks' and crystalline oxides' values were calculated beforehand in the DFT code, with the same PAW files. A threshold shift is the vacuum step of a blank, which is the same stack with a layer of HfO₂, less this stack's.", "check_against_measurements": "This method missed its check: for six elements, differences between mean shifts were 0.32 V off, where 0.25 was allowed and predicting no change gives 0.44. That supports a large change's direction, and not its size. The other quantities are unchecked. No measured shift was compared for Lu. No measured shift was compared for Po.", "limits": "There is no silicon channel, gate metal or fixed charge, and the layer was put at the interface by hand. The potentials have no explicit long-range electrostatics. PET-MAD's energies favour large dipoles more than r²SCAN's do, so it probably exaggerates differences between layers. The slab's free faces can set its gap. The melt's height is fixed by an assumed volume for each oxide, which the added thickness mostly repeats.", "note": "This is one small glass. Its step scatters from glass to glass by 0.6 to 1.2 V, depending on the layer, so only the mean of many is a prediction. A state's shares are as the DFT code divides it among the atoms, and another division would give other shares.", "zero_of_the_shifts": "The blank only adds HfO₂ to HfO₂, which should shift nothing, yet its vacuum step lies 0.26 ± 0.05 V from that of the stack with no layer, for an unknown cause. So the zero of these shifts is unsure by about that much, and those from the blank were mostly more negative than the measured ones.", "threshold_shift_of_all_cells_V": {"mean": -0.796, "standard_error": 0.071, "cells": 125, "mean_from_the_stack_with_no_layer": -0.527}, "r2SCAN": {"vacuum_step_hafnia_less_silica_eV": -0.317, "slab_gap_eV": 2.358, "highest_filled_state_shares": {"O": 0.94, "Si": 0.0, "Hf": 0.06, "Po": 0.0, "Lu": 0.0}, "lowest_empty_state_shares": {"O": 0.5, "Si": 0.01, "Hf": 0.02, "Po": 0.46, "Lu": 0.01}, "threshold_shift_V": -1.343, "largest_force_left_eV_per_angstrom": 0.784, "dopants": {"Lu": {"effective_coordination_number": 5.6, "oxygen_bond_angstrom": 2.219, "share_of_its_oxygens_on_Si": 0.18, "share_of_its_oxygens_on_Hf": 0.82}, "Po": {"effective_coordination_number": 3.52, "oxygen_bond_angstrom": 2.067, "share_of_its_oxygens_on_Si": 0.35, "share_of_its_oxygens_on_Hf": 0.5}}, "Si_O_Si_bridges": 43, "oxygens_on_one_Si": 10, "O_O_bonds": 0}, "structure_from_the_learned_potentials": {"cell_angstrom": [10.5, 10.5, 30.0], "elements": "O O O O O O Si O O O O Si O Si O O O O O O Si Si O O O Si O O Si Si O O Si O O O Si Si O O O Si O Si O Si O O O O O Si Si Si O O Si Si O Si O Si O Si O O O Si O O O Si O Hf Hf O O Hf O Hf Hf O O Hf O O Hf O O O O O Hf Hf Hf O O O O O O Hf O Hf O O O Hf O Hf O Hf Hf Hf O O Hf O O O O O O Hf O O O O O O O O Hf O O O Hf Hf O O Hf Hf O O O Po Po O O O Po Po O O O O O Lu O Lu Po O Po O O O O", "tags": "01110010100100101010101110010100001011001011010001100111001001001101110112221122112222222111111122212222122211122111112121111222112112212122211111111111111111111111111", "positions_angstrom": [[5.513, 0.102, 5.798], [9.769, 0.679, 10.161], [10.052, 8.976, 11.595], [8.342, 7.153, 12.531], [1.048, 9.253, 6.561], [4.401, 6.578, 8.686], [4.333, 3.405, 9.915], [0.268, 1.223, 5.756], [8.066, 9.018, 15.173], [9.171, 1.807, 7.743], [7.974, 6.078, 5.628], [4.211, 1.739, 12.577], [6.774, 4.021, 6.607], [9.333, 6.546, 8.37], [5.115, 0.392, 12.578], [2.059, 8.61, 8.875], [5.337, 7.128, 10.97], [5.366, 3.629, 8.688], [9.364, 6.853, 10.0], [2.837, 3.448, 9.248], [4.875, 7.86, 9.603], [8.251, 4.642, 6.407], [4.853, 4.578, 10.87], [3.864, 4.544, 18.696], [0.206, 0.993, 12.64], [6.03, 10.327, 8.812], [4.247, 4.987, 6.644], [6.48, 0.305, 10.262], [10.263, 1.562, 8.895], [2.442, 9.07, 10.336], [8.074, 7.434, 7.815], [4.642, 2.486, 6.389], [9.298, 1.867, 6.123], [9.106, 3.44, 5.685], [9.839, 7.898, 17.313], [2.879, 0.58, 6.297], [6.58, 0.48, 11.858], [1.694, 6.3, 11.493], [4.71, 0.629, 8.271], [7.489, 8.835, 5.702], [8.971, 2.076, 20.62], [4.408, 0.924, 6.681], [7.481, 9.802, 12.455], [1.251, 2.245, 13.008], [7.22, 0.104, 7.758], [4.696, 5.855, 11.776], [5.75, 8.758, 8.575], [9.016, 5.047, 7.796], [2.831, 7.26, 6.741], [1.463, 3.181, 11.67], [1.686, 10.374, 10.868], [1.318, 0.357, 6.677], [1.547, 7.996, 7.467], [1.479, 3.716, 10.135], [0.261, 6.44, 12.233], [1.43, 5.345, 10.209], [7.268, 7.373, 6.382], [4.265, 6.544, 7.064], [3.079, 5.832, 12.219], [5.257, 3.793, 7.076], [1.049, 0.831, 8.214], [7.263, 3.376, 17.607], [5.643, 7.14, 6.422], [7.098, 10.354, 6.146], [4.282, 2.184, 11.006], [4.04, 9.121, 10.272], [0.276, 7.023, 7.75], [0.123, 10.48, 11.361], [5.963, 3.54, 16.551], [0.23, 3.041, 9.392], [8.124, 0.929, 5.484], [9.594, 7.389, 11.547], [2.279, 9.881, 20.883], [0.44, 1.869, 24.085], [0.44, 7.124, 24.083], [5.692, 3.022, 24.506], [3.647, 1.828, 18.543], [5.967, 8.565, 19.427], [9.194, 8.274, 24.508], [9.191, 9.709, 22.979], [4.146, 5.886, 20.397], [5.686, 7.257, 21.013], [2.185, 8.272, 24.509], [7.44, 7.126, 24.088], [7.439, 0.62, 22.498], [3.939, 0.62, 22.496], [2.19, 4.458, 22.986], [5.69, 8.273, 24.516], [9.19, 5.832, 24.456], [5.653, 9.989, 20.856], [0.468, 10.222, 18.998], [8.741, 3.412, 16.838], [5.13, 5.462, 17.327], [3.95, 0.788, 20.331], [7.26, 1.103, 20.376], [2.179, 4.623, 20.791], [7.443, 3.346, 22.692], [3.94, 5.871, 22.501], [0.443, 5.863, 22.504], [0.155, 7.76, 19.784], [0.442, 3.337, 22.694], [3.939, 7.122, 24.088], [5.687, 0.582, 24.453], [2.189, 9.707, 22.978], [0.278, 2.354, 18.761], [0.44, 8.587, 22.685], [2.193, 5.83, 24.458], [5.692, 4.462, 22.982], [4.5, 8.661, 14.725], [1.963, 8.826, 19.256], [1.984, 9.178, 17.036], [5.69, 9.71, 22.984], [9.194, 4.46, 22.985], [7.277, 5.84, 20.34], [4.888, 2.748, 13.723], [9.221, 5.173, 20.671], [4.136, 9.162, 16.707], [5.521, 1.97, 20.551], [2.188, 3.019, 24.514], [2.524, 7.06, 20.017], [3.94, 3.345, 22.697], [3.944, 9.492, 18.885], [1.073, 5.034, 18.335], [2.267, 3.268, 19.082], [5.84, 6.206, 15.581], [9.189, 0.579, 24.452], [3.941, 8.594, 22.699], [0.439, 0.613, 22.5], [3.405, 4.64, 15.906], [1.955, 2.86, 16.93], [7.439, 5.872, 22.504], [7.038, 4.762, 18.43], [9.227, 9.052, 18.983], [9.19, 3.021, 24.511], [5.688, 5.831, 24.456], [5.479, 5.837, 13.154], [7.44, 1.876, 24.081], [0.586, 5.898, 20.251], [7.439, 8.594, 22.697], [2.189, 0.577, 24.45], [3.939, 1.872, 24.082], [0.163, 1.069, 20.496], [7.846, 7.586, 19.47], [5.723, 4.65, 20.901], [7.4, 10.072, 18.952], [10.198, 1.889, 16.881], [6.936, 3.026, 13.923], [5.326, 6.66, 18.839], [9.218, 9.976, 20.852], [2.735, 1.532, 13.178], [0.36, 8.614, 15.82], [1.34, 4.78, 16.194], [0.794, 3.036, 14.316], [2.052, 7.838, 11.257], [7.203, 1.975, 12.161], [7.138, 1.923, 18.268], [4.855, 0.49, 16.24], [7.043, 0.062, 16.712], [1.272, 6.875, 15.306], [4.089, 2.381, 16.544], [4.031, 6.638, 14.716], [2.114, 1.929, 20.586], [6.996, 8.228, 13.715], [3.763, 7.064, 16.806], [7.389, 1.5, 15.044], [9.235, 0.084, 17.154], [5.969, 8.794, 17.322]]}, "structure_after_r2SCAN": {"cell_angstrom": [10.5, 10.5, 30.0], "elements": "O O O O O O Si O O O O Si O Si O O O O O O Si Si O O O Si O O Si Si O O Si O O O Si Si O O O Si O Si O Si O O O O O Si Si Si O O Si Si O Si O Si O Si O O O Si O O O Si O Hf Hf O O Hf O Hf Hf O O Hf O O Hf O O O O O Hf Hf Hf O O O O O O Hf O Hf O O O Hf O Hf O Hf Hf Hf O O Hf O O O O O O Hf O O O O O O O O Hf O O O Hf Hf O O Hf Hf O O O Po Po O O O Po Po O O O O O Lu O Lu Po O Po O O O O", "tags": "01110010100100101010101110010100001011001011010001100111001001001101110112221122112222222111111122212222122211122111112121111222112112212122211111111111111111111111111", "positions_angstrom": [[5.513, 0.102, 5.798], [9.743, 0.621, 10.113], [10.007, 8.887, 11.54], [8.267, 6.966, 12.425], [1.048, 9.253, 6.561], [4.401, 6.578, 8.686], [4.334, 3.37, 9.907], [0.268, 1.223, 5.756], [7.737, 8.145, 15.089], [9.171, 1.807, 7.743], [7.974, 6.078, 5.628], [4.278, 1.55, 12.506], [6.774, 4.021, 6.607], [9.333, 6.546, 8.37], [5.138, 0.176, 12.456], [2.059, 8.61, 8.875], [5.391, 7.122, 10.947], [5.366, 3.629, 8.688], [9.396, 6.762, 9.991], [2.837, 3.448, 9.248], [4.871, 7.86, 9.593], [8.251, 4.642, 6.407], [4.734, 4.591, 10.841], [3.78, 3.109, 18.781], [0.173, 0.876, 12.599], [6.03, 10.327, 8.812], [4.247, 4.987, 6.644], [6.543, 0.276, 10.246], [10.263, 1.562, 8.895], [2.436, 9.044, 10.338], [8.074, 7.434, 7.815], [4.642, 2.486, 6.389], [9.298, 1.867, 6.123], [9.106, 3.44, 5.685], [9.76, 6.549, 17.261], [2.879, 0.58, 6.297], [6.672, 0.31, 11.857], [1.714, 6.296, 11.574], [4.71, 0.629, 8.271], [7.489, 8.835, 5.702], [8.938, 0.611, 20.792], [4.408, 0.924, 6.681], [7.5, 9.553, 12.373], [1.324, 2.007, 12.947], [7.22, 0.104, 7.758], [4.743, 5.858, 11.761], [5.75, 8.758, 8.575], [9.016, 5.047, 7.796], [2.831, 7.26, 6.741], [1.524, 3.07, 11.706], [1.642, 10.332, 10.833], [1.318, 0.357, 6.677], [1.547, 7.996, 7.467], [1.502, 3.664, 10.188], [0.268, 6.436, 12.306], [1.457, 5.283, 10.338], [7.268, 7.373, 6.382], [4.265, 6.544, 7.064], [3.151, 5.923, 12.278], [5.257, 3.793, 7.076], [1.049, 0.831, 8.214], [7.206, 2.052, 17.826], [5.643, 7.14, 6.422], [7.098, 10.354, 6.146], [4.355, 2.132, 10.974], [4.034, 9.093, 10.295], [0.276, 7.023, 7.75], [0.068, 10.387, 11.309], [5.885, 2.151, 16.791], [0.234, 3.018, 9.446], [8.124, 0.929, 5.484], [9.566, 7.3, 11.542], [2.192, 8.461, 21.006], [0.383, 0.424, 24.223], [0.384, 5.679, 24.221], [5.636, 1.577, 24.644], [3.506, 0.414, 18.703], [5.906, 7.16, 19.53], [9.138, 6.828, 24.646], [9.135, 8.264, 23.117], [4.082, 4.465, 20.541], [5.662, 5.828, 21.103], [2.129, 6.826, 24.647], [7.383, 5.68, 24.226], [7.383, -0.825, 22.636], [3.883, -0.826, 22.634], [2.134, 3.013, 23.124], [5.634, 6.828, 24.654], [9.134, 4.386, 24.595], [5.591, 8.549, 20.979], [0.402, 8.79, 19.079], [8.628, 2.106, 16.956], [5.0, 4.079, 17.455], [3.887, -0.623, 20.489], [7.218, -0.348, 20.537], [2.162, 3.196, 20.94], [7.387, 1.901, 22.83], [3.884, 4.426, 22.639], [0.387, 4.417, 22.642], [0.085, 6.317, 19.774], [0.385, 1.892, 22.832], [3.883, 5.677, 24.226], [5.631, -0.863, 24.591], [2.133, 8.262, 23.116], [0.187, 0.927, 18.898], [0.384, 7.141, 22.823], [2.136, 4.384, 24.596], [5.635, 3.017, 23.12], [4.358, 7.296, 14.816], [1.903, 7.406, 19.398], [1.948, 7.757, 17.131], [5.633, 8.265, 23.122], [9.138, 3.015, 23.123], [7.244, 4.452, 20.524], [4.938, 2.472, 13.695], [9.166, 3.769, 20.826], [4.101, 7.79, 16.806], [5.465, 0.53, 20.661], [2.132, 1.574, 24.652], [2.445, 5.659, 20.21], [3.884, 1.9, 22.835], [3.878, 8.088, 18.978], [0.956, 3.577, 18.612], [2.133, 1.885, 19.266], [5.826, 4.481, 15.558], [9.133, -0.866, 24.59], [3.885, 7.148, 22.837], [0.383, -0.832, 22.638], [3.402, 3.246, 16.07], [1.801, 1.482, 16.958], [7.383, 4.427, 22.642], [6.961, 3.449, 18.602], [9.154, 7.631, 19.048], [9.134, 1.576, 24.649], [5.632, 4.386, 24.594], [5.647, 5.723, 13.064], [7.384, 0.431, 24.219], [0.536, 4.498, 20.41], [7.383, 7.148, 22.835], [2.132, -0.868, 24.588], [3.883, 0.427, 24.22], [0.112, -0.405, 20.636], [7.764, 6.166, 19.528], [5.668, 3.247, 21.012], [7.34, 8.684, 19.046], [10.077, 0.568, 17.053], [6.911, 2.263, 14.411], [5.08, 5.348, 18.914], [9.158, 8.502, 20.95], [2.777, 1.256, 13.026], [0.416, 7.258, 15.88], [1.368, 3.486, 16.287], [0.944, 2.707, 14.341], [2.022, 7.818, 11.248], [7.297, 1.704, 12.399], [7.156, 0.587, 18.453], [4.716, -0.85, 16.315], [6.95, -1.183, 16.794], [1.307, 5.543, 15.295], [3.974, 1.027, 16.794], [4.145, 5.238, 14.738], [2.024, 0.519, 20.742], [6.751, 7.945, 13.429], [3.786, 5.666, 16.771], [7.016, 0.417, 15.052], [9.152, -1.205, 17.223], [5.935, 7.467, 17.389]]}, "run_times": ["melt and quench of 2 cells with the learned potential PET-MAD, 64 runs (167 atoms): 2,198 to 5,566 s each on 4 vCPUs (AMD EPYC, Intel Xeon).", "r²SCAN relaxation, 126 runs (167 atoms): 464 to 2,508 s each on 16 vCPUs (AMD EPYC, Intel Xeon).", "HSE06 single point, 4 runs (167 atoms): 649 to 1,400 s each on 16 vCPUs (AMD EPYC, Intel Xeon)."]}